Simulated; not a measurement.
{"title": "Selective deposition: HfCp(NMe₂)₃ [(cyclopentadienyl)tris(dimethylamido)hafnium] on a layer of the inhibitor Hacac [acetylacetone (enol)] on bare Cu(111)", "layer": {"each_molecule_binds_by": "Hacac → C₅H₇O₂* + ½ H₂", "molecules_in_the_full_cell": 4, "molecules_per_nm2": 2.7, "note": "The layer is taken as given here, whether or not it would form and last at a process's temperature."}, "notation": "A star marks what is bound to the surface, and an inhibitor's group is written as its formula in square brackets.", "series": [{"series": "Selective deposition: HfCp(NMe₂)₃ [(cyclopentadienyl)tris(dimethylamido)hafnium] on a layer of Hacac [acetylacetone (enol)] on each surface", "what_changes": "the surface"}, {"series": "Selective deposition: each precursor on a layer of Hacac [acetylacetone (enol)] on bare Cu(111)", "what_changes": "the precursor"}, {"series": "Selective deposition: HfCp(NMe₂)₃ [(cyclopentadienyl)tris(dimethylamido)hafnium] on a layer of each inhibitor on bare Cu(111)", "what_changes": "the inhibitor"}], "method": {"slab": "The slab was cut from the bulk crystal, with 4 atomic layers. The lowest 2 are held at the bulk's places. Its pattern was then repeated in a wider cell. Learned potentials proposed the layer's packing. For this record DFT relaxed all but the 54 held atoms of the slab's 164 (Cu₁₀₈C₂₀H₂₈O₈), in a periodic cell of 13.08 by 13.08 Å at 120° (1.48 nm²) that is 30 Å high. Those atoms and that height are the full layer's.", "dft": "Plane-wave PAW DFT, with a cutoff of 540 eV (around which the plane waves fade out), a 2×2 mesh of k-points shifted from Γ by 0.5 and 0.5 of a step, Gaussian smearing of 0.2 eV and a dipole correction. Each gas is one molecule in a box, at the same cutoff. Structures were converged on r²SCAN+rVV10's own forces, to 0.05 eV/Å, or at worst 0.1, unless a doubt says otherwise, by our optimiser, in which a learned potential only chooses the next point. Each energy is then a single point with a search for lower electronic states, magnetic ones included. The values in optB88-vdW and rev-vdW-DF2 are such single points on r²SCAN+rVV10's structures, and not those methods' own minima or saddles.", "search": "The structures were proposed by the potential PET-MAD (PET-MAD-S 1.6, learned from r²SCAN without spin), with D3(BJ) added. For binding, the whole precursor was dropped on the layer from up to 28 starts, and the lowest were briefly annealed with the layer. A reaction's own start counts as bound too, unless the potential's way in to it has a hump that would hinder it. A lower start behind such a hump is noted, or listed as a reaction if it binds by over 1.8 eV. Each search's energies count from the lowest, in DFT, of a few forms of the layer alone, among them any lower one that it had itself made. These reactions were searched, unless a note says otherwise: the sort that is fastest on the clean face and up to two others, at the roomiest places that the layer leaves, and the likeliest of a few sorts of attack on the inhibitor. For each, the precursor was lowered into the layer from up to 28 starts, held with its bonds half made, and annealed. The lowest structures were climbed to saddles, or scanned along those bonds. Where the top was low, the precursor was also drawn back out by stages, to look for a higher point on its way in. DFT then converged the best path's top and its products, but didn't follow the path between them. A saddle has a negative curvature in DFT along the reacting bonds, and may have soft unstable motions besides. Where none was reached, the top is a structure that springs held, without the springs' energy, which can lie above or below the true saddle. Where the way in has a top too, the values are for the one whose free energy at 500 K is estimated to be higher, and each rate takes whichever is higher by its own method and temperature. A second learned potential also annealed some of the best structures, and its structure is used where DFT found that clearly lower. A lower pose or path, or another reaction altogether, may exist.", "warnings": "The optimiser's points go through the program's interface for dynamics, which can warn of a trajectory's energy whenever the search jumps to an unrelated structure. A real change of electronic state at a given structure shows against its single point, and is then listed as a doubt.", "states": "All of these are r²SCAN+rVV10's, unless a key names another method. An atom's number is its place in the cell, and a bonded neighbour is any atom within about 1.3 times the sum of the covalent radii, which at a saddle can be a mere contact. Energies count from the surface before the step, with any arriving gas far away. The dipole is the whole cell's, and is positive where its positive end is on top. The room above a site is the mean distance to the inhibitors' nearest heavy atom from points 1.5, 3 and 4.5 Å above it, each counted up to 6 Å. Positions are those of the precursor and the atoms that hold it, with the vacuum along +z.", "rates": "Rates are by transition-state theory, from each named method's energies on r²SCAN+rVV10's structures, with a value for each temperature. The spread is the range of the methods' logarithms. rev-vdW-DF2 and optB88-vdW are close kin, so their agreement shows little. Gases are ideal, with their translation, rigid rotation, symmetry number and spin. Estimated vibrations come from a rule of ours, which turns a gas's rigid motions into soft vibrations and is fitted to calculated ones, so their prefactors are only typical ones. On 919 calculated states, most of them outside that fit, it misses the free energy's thermal part by 12% on average (about 13-fold in a rate at 280 °C), and by far more with bulky ligands, so it's shifted to match a like calculated state where there is one. For a bulky precursor that is bonded or reacting on an insulator's layer, that shift instead comes from fits of ours to how tightly its structure is held, made on about 4,000 calculated states. With each face left out in turn, they miss those states' thermal part by 5% on average (about threefold in a rate at 250 °C). They're less sure in the most crowded states, and at a top that is no saddle. On a conductor's layer the same fits are used, and are less sure, since they were made on insulators. They're corrected there by half of their mean miss on the clean face, for that precursor or else for others. Every site is taken to cover 0.2 nm², to match the calculated one, to ignore its neighbours and to trap each molecule that strikes it while it's empty. Desorption follows from that by detailed balance. “At once” marks a constant over kT/h, about 10¹³ s⁻¹, where this theory fails and no spread is given. A reaction's rate is how fast an unreacted site is converted for good, if that were its only reaction. A product can fall back until its by-product leaves, or until a further step uses it up, which is assumed to take a second. Only the time that a site spends unreacted is counted, so a rate can exceed that step's. An H atom that splits off an arriving molecule on a metal is assumed not to return. The rate includes the wait for a molecule, so it can't exceed the collisions, and methods that all reach that limit may still differ on the barrier. Tunnelling, other conformers and a weakly bound molecule's free gliding are left out, so the spread isn't the whole error. These are single steps on an ideal face, and not rates of growth."}, "known_errors": ["This method's transition states missed our check against measurements: r²SCAN+rVV10 put 18 of 19, mostly of small molecules on silicon and metals, lower against the gas than experiments do, and was off by 0.38 eV on average (76% of their mean size, or 3.7 decades in a rate at 250 °C), and rev-vdW-DF2 by 0.30 eV (59%). A second check judged r²SCAN+rVV10's mean errors by pass marks that we fixed beforehand. Its measurements are mostly of small molecules, and its desorptions mostly of weakly bound ones, near 200 K. The 55 free-energy barriers to desorption from metals were 22% off, mostly too high, which passes, but is no better than guessing one value for all (rev-vdW-DF2 was 30% off, mostly too low, and misses). Without Au and Ag r²SCAN+rVV10's error is 32%, which would miss. The 31 on bare oxides and graphite were 18% off, which passes (rev-vdW-DF2 was 29% off, and misses). The 20 prefactors of desorption were 1.5 decades off, mostly too high, which only just passes, but is no better than guessing one value for all. The 16 free-energy barriers to a first reaction on metals were 26% off, mostly too low, which misses (rev-vdW-DF2 was 26% off, mostly too low, and misses). The 14 free-energy barriers to a layer's decomposition on metals were 51% off, mostly too high, which misses, and is no better than guessing one value for all (rev-vdW-DF2 was 50% off, and misses). The worst was four times too high, in a perfect layer that left its fragments no free site, and 3 more layers gave no value. The 10 chances that a precursor reacts at a collision were 4.2 decades off, too high in 8, which misses, and is no better than guessing one value for all (rev-vdW-DF2 was 4.0 decades off, too high in 8, and misses). About half of those references are our estimates from the dose that saturates a face, whereas the calculation is for its best site. The 12 chances that H₂ or CH₄ reacts at a collision with a metal were 1.6 decades off, too high in 12, which passes (rev-vdW-DF2 was 1.0 decades off, too high in 10, and passes). The 43 full layers' densities were 27% off, which misses. On metals the outcome was right for 42 of 43 molecules that react on heating, and 18 of 27 that leave whole, which misses. Another 5 of its slowest cases hadn't ended. No rate was checked for a precursor of Mo, Ru or Hf, on a native oxide, or for any precursor on a layer.", "The layer is one packing in a small periodic cell, on an ideal slab, and a missing molecule repeats in every cell. A real layer has a range of gaps, and boundaries and dirt, and can spread aside to make room. A co-reactant can also change it, as by hydrolysing a silane's remaining ligands. So these numbers don't say whether a real film grows. No barrier in a layer has been checked against a measurement.", "Forty cases on layers were searched again, from another seed and with twice the effort. In r²SCAN+rVV10, 76 bound states moved by 0.06 eV on average (5% of the binding), and three were lower by 0.2 to 0.9 eV. 126 reactions' tops moved by 0.15 eV (13% of their mean distance from the gas's level): 12 were lower by 0.2 to 1.3 eV, and 14 higher by 0.2 to 1.0. So the fastest rate at 250 °C moved over a hundredfold on 17 of 75 faces. Both searches share their potentials and their rules for sites, and can miss the same path.", "Outside the rates, energies are electronic ones, extrapolated to no smearing, with no zero-point, thermal or entropy terms and no spin–orbit coupling. They hold for this slab and coverage, and the slab's size wasn't varied for this case.", "These are calculated steps on ideal slabs, and no forecast of whether or where a film grows, even where the methods agree. A rule that we built on such steps called 22 of 50 published cases of selective deposition rightly (44%), where always saying “no selectivity” gets 25."], "on_the_full_layer": {"the_layer_alone": {"room_above_the_roomiest_site_Å": 2.5, "work_function_eV": 3.07, "dipole_e_Å": 1.56}, "binding": {"doubts": ["Some of these results are doubtful; see the notes after them."], "value": {"quantity": "adsorption energy of the whole precursor, which is negative where it binds", "eV": {"r²SCAN+rVV10": -0.71, "optB88-vdW": -1.02, "rev-vdW-DF2": -0.62}, "agreement": "The slab's 3 methods with dispersion agree on the sign, and span 0.40 eV, or 56% of r²SCAN+rVV10's value."}, "held_by": "no bond or hydrogen bond, going by distances", "shortest_distances_Å": {"its H to the face's Cu": 2.67}, "height_of_its_Hf_above_the_undisturbed_layer's_highest_heavy_atom_Å": 2.7, "bader_charge_of_the_bound_molecule_e": -0.01, "notes_on_the_results": {"doubts": ["The search moved inhibitors by up to 3.7 Å across the face, and the energies include that. No barrier to those moves was calculated, so the layer may block more than this shows."]}}, "reactions": [{"sort": "scission of one of its C–H bonds", "equation": "HfCp(NMe₂)₃ → C₁₁H₂₂HfN₃* + H*, by C–H scission", "outcome": "DFT converged a saddle, which in the learned potential leads from the whole precursor to the products.", "doubts": ["Some of these results are doubtful; see the notes after them."], "values": [{"quantity": "energy of the saddle, from the layer and the gas apart", "eV": {"r²SCAN+rVV10": 0.72, "optB88-vdW": 0.44, "rev-vdW-DF2": 0.8}, "agreement": "The slab's 3 methods with dispersion agree on the sign, and span 0.36 eV, or 50% of r²SCAN+rVV10's value."}, {"quantity": "barrier, from the bound precursor to the saddle", "eV": {"r²SCAN+rVV10": 1.43, "optB88-vdW": 1.46, "rev-vdW-DF2": 1.42}, "agreement": "The slab's 3 methods with dispersion span 0.04 eV, or 3% of r²SCAN+rVV10's value."}, {"quantity": "that top less the same reaction's on the clean face, each from its own reactants apart, in its own cell and at its own best site, which needn't be the same one", "eV": {"r²SCAN+rVV10": 1.36, "optB88-vdW": 0.98, "rev-vdW-DF2": 1.15}, "agreement": "The slab's 3 methods with dispersion agree on the sign, and span 0.38 eV, or 28% of r²SCAN+rVV10's value."}, {"quantity": "reaction energy with all the products on the surface, from the layer and the gas apart", "eV": {"r²SCAN+rVV10": 0.44, "optB88-vdW": 0.07, "rev-vdW-DF2": 0.44}, "agreement": "The slab's 3 methods with dispersion agree on the sign, and span 0.37 eV, or 84% of r²SCAN+rVV10's value."}], "states": [{"state": "the reaction's top", "energy_eV": 0.72, "lengths_Å": {"C187–H191": 2.15, "H191–Cu88": 1.8, "C187–Cu88": 3.05}, "height_of_its_Hf_above_the_undisturbed_layer's_highest_heavy_atom_Å": 2.3, "bonded_neighbours_Å": {"Cu88": "H191 1.80, 9 Cu at 2.45 to 2.54", "C187": "H192 1.08, H193 1.09, N186 1.33", "H191": "Cu85 1.74, Cu88 1.80, Cu107 1.86"}, "bader_charges_e": {"Cu88": 0.06, "C187": 0.53, "H191": -0.27}, "work_function_eV": 2.33, "dipole_e_Å": 2.16}, {"state": "the products on the surface", "energy_eV": 0.44, "lengths_Å": {"C187–H191": 2.97, "H191–Cu88": 1.74, "C187–Cu88": 3.17}, "height_of_its_Hf_above_the_undisturbed_layer's_highest_heavy_atom_Å": 2.3, "bonded_neighbours_Å": {"Cu88": "H191 1.74, 9 Cu at 2.44 to 2.58", "C187": "H192 1.09, H193 1.09, N186 1.29", "H191": "Cu85 1.73, Cu88 1.74, Cu87 1.74"}, "bader_charges_e": {"Cu88": 0.07, "C187": 0.63, "H191": -0.31}, "work_function_eV": 2.39, "dipole_e_Å": 2.11}], "positions_Å": {"the reaction's top": "Cu85 2.93 4.99 12.15; Cu88 5.06 3.78 12.16; Cu107 5.06 6.24 12.20; Hf165 4.82 4.60 18.02; C166 2.87 3.72 19.33; C167 2.40 3.86 18.00; C168 2.37 5.24 17.69; C169 2.83 5.96 18.81; C170 3.15 5.02 19.82; H171 3.02 2.79 19.85; H172 2.11 3.06 17.34; H173 2.04 5.67 16.75; H174 2.92 7.03 18.89; H175 3.53 5.25 20.81; C176 6.08 2.92 20.14; N177 5.85 3.01 18.71; C178 6.14 1.75 18.06; H179 7.13 2.71 20.36; H180 5.48 2.13 20.61; H181 5.82 3.87 20.64; H182 5.95 1.80 16.99; H183 5.53 0.93 18.48; H184 7.19 1.47 18.20; C185 6.33 4.12 15.52; N186 4.93 4.24 15.93; C187 4.07 3.76 15.04; H188 7.00 4.37 16.35; H189 6.53 4.81 14.69; H190 6.56 3.11 15.17; H191 4.27 4.95 13.27; H192 3.01 3.88 15.20; H193 4.39 2.98 14.34; C194 5.74 7.55 18.41; N195 6.08 6.15 18.48; C196 7.37 5.98 19.14; H197 6.55 8.14 17.97; H198 5.53 7.98 19.41; H199 4.86 7.72 17.79; H200 8.16 6.53 18.60; H201 7.35 6.38 20.16; H202 7.65 4.93 19.18"}, "notes_on_the_results": {"doubts": ["Its product has a HfC₁₁H₂₂N₃ with no bond to the face or the layer. Whether that would stay wasn't calculated.", "The search moved inhibitors by up to 2.9 Å across the face, and the energies include that. No barrier to those moves was calculated, so the layer may block more than this shows."]}}, {"sort": "scission of its Hf–NMe₂ bond", "equation": "HfCp(NMe₂)₃ → Hf(C₅H₅)(NMe₂)₂* + NMe₂*"}, {"sort": "an attack at the O that anchors the inhibitor, with a ligand going to the face's Cu", "equation": "[C₅H₇O₂]* + HfCp(NMe₂)₃ → NMe₂* + [C₅H₇O₂]Hf(C₅H₅)(NMe₂)₂*", "outcome": "DFT converged a saddle. On the way in between the inhibitors, the potential found no hump that lay above both its own top of the reaction and a level 1.1 eV under the gas.", "doubts": ["Some of these results are doubtful; see the notes after them."], "values": [{"quantity": "energy of the saddle, from the layer and the gas apart", "eV": {"r²SCAN+rVV10": 0.72, "optB88-vdW": 0.64, "rev-vdW-DF2": 1.02}, "agreement": "The slab's 3 methods with dispersion agree on the sign, and span 0.38 eV, or 53% of r²SCAN+rVV10's value."}, {"quantity": "barrier, from the bound precursor to the saddle", "eV": {"r²SCAN+rVV10": 1.43, "optB88-vdW": 1.66, "rev-vdW-DF2": 1.63}, "agreement": "The slab's 3 methods with dispersion span 0.23 eV, or 16% of r²SCAN+rVV10's value."}, {"quantity": "reaction energy with all the products on the surface, from the layer and the gas apart", "eV": {"r²SCAN+rVV10": -1.46, "optB88-vdW": -1.75, "rev-vdW-DF2": -1.42}, "agreement": "The slab's 3 methods with dispersion agree on the sign, and span 0.33 eV, or 23% of r²SCAN+rVV10's value."}], "states": [{"state": "the reaction's top", "energy_eV": 0.72, "lengths_Å": {"Hf165–O139": 2.12, "Hf165–N177": 3.07, "N177–Cu97": 2.01}, "height_of_its_Hf_above_the_undisturbed_layer's_highest_heavy_atom_Å": 1.2, "bonded_neighbours_Å": {"Cu97": "N177 2.01, 9 Cu at 2.49 to 2.73", "O139": "C138 1.28, Hf165 2.12", "Hf165": "N195 1.99, N186 2.10, O139 2.12, C166 2.51, C168 2.52, C167 2.52, C170 2.53, C169 2.53, C196 2.70", "N177": "C178 1.43, C176 1.45, Cu97 2.01"}, "bader_charges_e": {"Cu97": 0.21, "O139": -1.28, "Hf165": 2.4, "N177": -1.09}, "work_function_eV": 3.02, "dipole_e_Å": 1.61}, {"state": "the products on the surface", "energy_eV": -1.46, "lengths_Å": {"Hf165–O139": 2.17, "Hf165–N177": 6.06, "N177–Cu97": 2.01}, "height_of_its_Hf_above_the_undisturbed_layer's_highest_heavy_atom_Å": 3.2, "bonded_neighbours_Å": {"Cu97": "N177 2.01, 9 Cu at 2.50 to 2.61", "O139": "C138 1.28, Hf165 2.17", "Hf165": "N195 2.05, N186 2.08, O143 2.16, O139 2.17, C167 2.49, C166 2.49, C170 2.52, C168 2.52, C169 2.54", "N177": "C178 1.46, C176 1.46, Cu101 1.99, Cu97 2.01"}, "bader_charges_e": {"Cu97": 0.18, "O139": -1.26, "Hf165": 2.46, "N177": -1.1}, "work_function_eV": 3.62, "dipole_e_Å": 1.11}], "notes_on_the_results": {"doubts": ["Its saddle wasn't followed down to the reactants and the products.", "Its product is a neutral HfC₁₄H₂₄N₂O₂ with no bond to the face or the layer, which could desorb. That wasn't calculated, so its rate isn't that of anything's staying, and leaves out any escape before that product falls back."]}}], "not_searched": ["The clean face's reaction HfCp(NMe₂)₃ → Hf(NMe₂)₃* + C₅H₅* wasn't searched here."], "rates": {"celsius": [150, 250, 350], "gas_pressure_Pa": 10, "log10_collisions_with_a_site_per_second": [4.1, 4.1, 4.0], "the_whole_molecule": {"vibrations": "estimated", "entropy_of_adsorption_J_per_mol_K_at_250_C_and_1_bar": -215, "desorption": {"log10_rate_constant_per_second": {"r²SCAN+rVV10": [11.9, "at once", "at once"], "rev-vdW-DF2": ["at once", "at once", "at once"], "optB88-vdW": [8.3, 10.4, 11.7]}}, "log10_share_of_sites_taken_if_it_did_not_react": {"r²SCAN+rVV10": [-7.8, -9.3, -10.2], "rev-vdW-DF2": [-9.0, -10.2, -11.0], "optB88-vdW": [-4.1, -6.3, -7.7], "spread": [4.9, 3.9, 3.3]}}, "reactions": [{"equation": "HfCp(NMe₂)₃ → C₁₁H₂₂HfN₃* + H*, by C–H scission", "note": "By r²SCAN+rVV10 at 150 °C its H could return within a second, so its rate holds only if that H is carried off.", "vibrations": "estimated", "over_its_transition_state_from_the_bound_molecule": {"log10_prefactor_per_second_at_250_C": 12.3, "arrhenius_activation_energy_eV_at_250_C": {"r²SCAN+rVV10": 1.3, "rev-vdW-DF2": 1.29, "optB88-vdW": 1.33}, "log10_rate_constant_per_second": {"r²SCAN+rVV10": [-3.2, -0.3, 1.8], "rev-vdW-DF2": [-3.1, -0.1, 1.9], "optB88-vdW": [-3.6, -0.6, 1.5], "spread": [0.5, 0.5, 0.4]}}, "log10_reverse_rate_constant_per_second": {"r²SCAN+rVV10": [9.2, 9.9, 10.4], "rev-vdW-DF2": [8.2, 9.1, 9.8], "optB88-vdW": [8.2, 9.1, 9.7], "spread": [1.0, 0.8, 0.7]}, "log10_chance_that_a_colliding_molecule_reacts_before_it_leaves": {"r²SCAN+rVV10": [-15.2, -13.6, -12.5], "rev-vdW-DF2": [-16.1, -14.4, -13.2], "optB88-vdW": [-11.8, -10.9, -10.2], "spread": [4.3, 3.5, 3.0]}, "log10_rate_per_site_per_second_if_it_were_the_only_reaction": {"r²SCAN+rVV10": [-11.0, -9.5, -8.4], "rev-vdW-DF2": [-12.0, -10.3, -9.1], "optB88-vdW": [-7.7, -6.8, -6.2], "spread": [4.3, 3.5, 2.9]}}, {"equation": "HfCp(NMe₂)₃ → Hf(C₅H₅)(NMe₂)₂* + NMe₂*"}, {"equation": "[C₅H₇O₂]* + HfCp(NMe₂)₃ → NMe₂* + [C₅H₇O₂]Hf(C₅H₅)(NMe₂)₂*, where the inhibitor's group is in square brackets", "vibrations": "estimated", "over_its_transition_state_from_the_bound_molecule": {"log10_prefactor_per_second_at_250_C": 9.9, "log10_rate_constant_per_second": {"r²SCAN+rVV10": [-6.6, -3.5, -1.3], "rev-vdW-DF2": [-9.1, -5.5, -3.0], "optB88-vdW": [-9.4, -5.7, -3.2], "spread": [2.8, 2.2, 1.9]}}, "log10_rate_per_site_per_second_if_it_were_the_only_reaction": {"r²SCAN+rVV10": [-14.5, -12.7, -11.5], "rev-vdW-DF2": [-18.0, -15.7, -14.0], "optB88-vdW": [-13.6, -12.0, -10.9], "spread": [4.4, 3.7, 3.1]}}]}}, "on_the_layer_with_one_molecule_missing": {"the_layer_alone": {"room_above_the_roomiest_site_Å": 4.1, "work_function_eV": 3.22, "dipole_e_Å": 1.43}, "binding": {"value": {"quantity": "adsorption energy of the whole precursor, which is negative where it binds", "eV": {"r²SCAN+rVV10": -1.14, "optB88-vdW": -1.31, "rev-vdW-DF2": -0.93}, "agreement": "The slab's 3 methods with dispersion agree on the sign, and span 0.38 eV, or 33% of r²SCAN+rVV10's value."}, "held_by": "no bond or hydrogen bond, going by distances", "shortest_distances_Å": {"its C to the face's Cu": 2.72}, "height_of_its_Hf_above_the_undisturbed_layer's_highest_heavy_atom_Å": 1.4, "bader_charge_of_the_bound_molecule_e": 0.03}, "reactions": [{"sort": "scission of one of its C–H bonds", "equation": "HfCp(NMe₂)₃ → C₁₁H₂₂HfN₃* + H*, by C–H scission", "outcome": "Its products didn't keep their bonds as DFT relaxed them."}, {"sort": "scission of its Hf–NMe₂ bond", "equation": "HfCp(NMe₂)₃ → Hf(C₅H₅)(NMe₂)₂* + NMe₂*", "outcome": "DFT converged a saddle.", "doubts": ["Some of these results are doubtful; see the notes after them."], "values": [{"quantity": "energy of the saddle, from the layer and the gas apart", "eV": {"r²SCAN+rVV10": 0.04, "optB88-vdW": 0.15, "rev-vdW-DF2": 0.52}, "agreement": "The slab's 3 methods with dispersion agree on the sign, and span 0.48 eV, about a value near zero."}, {"quantity": "barrier, from the bound precursor to the saddle", "eV": {"r²SCAN+rVV10": 1.18, "optB88-vdW": 1.46, "rev-vdW-DF2": 1.45}, "agreement": "The slab's 3 methods with dispersion span 0.28 eV, or 24% of r²SCAN+rVV10's value."}, {"quantity": "that top less the same reaction's on the clean face, each from its own reactants apart, in its own cell and at its own best site, which needn't be the same one", "eV": {"r²SCAN+rVV10": 0.81, "optB88-vdW": 0.55, "rev-vdW-DF2": 0.72}, "agreement": "The slab's 3 methods with dispersion agree on the sign, and span 0.26 eV, or 32% of r²SCAN+rVV10's value."}, {"quantity": "reaction energy with all the products on the surface, from the layer and the gas apart", "eV": {"r²SCAN+rVV10": -0.19, "optB88-vdW": -0.01, "rev-vdW-DF2": 0.35}, "agreement": "The slab's 3 methods with dispersion disagree on the sign, and span 0.54 eV, or 284% of r²SCAN+rVV10's value."}], "states": [{"state": "the reaction's top", "energy_eV": 0.04, "lengths_Å": {"Hf151–N172": 3.0, "Hf151–Cu104": 2.99, "N172–Cu105": 1.97}, "height_of_its_Hf_above_the_undisturbed_layer's_highest_heavy_atom_Å": -0.6, "bonded_neighbours_Å": {"Cu104": "9 Cu at 2.47 to 2.60, Hf151 2.99", "Cu105": "N172 1.97, 9 Cu at 2.47 to 2.79, Hf151 3.24", "Hf151": "N163 2.03, N181 2.08, C155 2.50, C154 2.52, C152 2.52, C156 2.52, C153 2.52, C162 2.85, Cu104 2.99, Cu105 3.24", "N172": "C173 1.45, C171 1.46, Cu105 1.97"}, "bader_charges_e": {"Cu104": -0.29, "Cu105": 0.16, "Hf151": 2.23, "N172": -1.13}, "work_function_eV": 3.01, "dipole_e_Å": 1.6}, {"state": "the products on the surface", "energy_eV": -0.19, "lengths_Å": {"Hf151–N172": 4.05, "Hf151–Cu104": 2.81, "N172–Cu105": 2.02}, "height_of_its_Hf_above_the_undisturbed_layer's_highest_heavy_atom_Å": -0.7, "bonded_neighbours_Å": {"Cu104": "9 Cu at 2.47 to 2.61, Hf151 2.81", "Cu105": "N172 2.02, 9 Cu at 2.47 to 2.78", "Hf151": "N163 2.03, N181 2.05, C155 2.49, C156 2.51, C152 2.52, C154 2.52, C153 2.54, C162 2.85, Cu104 2.81", "N172": "C173 1.46, C171 1.46, Cu106 1.99, Cu105 2.02"}, "bader_charges_e": {"Cu104": -0.37, "Cu105": 0.18, "Hf151": 2.19, "N172": -1.1}, "work_function_eV": 2.97, "dipole_e_Å": 1.63}], "notes_on_the_results": {"doubts": ["Its saddle wasn't followed down to the reactants and the products.", "The search moved inhibitors by up to 2.0 Å across the face, and the energies include that. No barrier to those moves was calculated, so the layer may block more than this shows."]}}, {"sort": "an attack at the O that anchors the inhibitor, with a ligand going to the face's Cu", "equation": "[C₅H₇O₂]* + HfCp(NMe₂)₃ → NMe₂* + [C₅H₇O₂]Hf(C₅H₅)(NMe₂)₂*", "outcome": "DFT converged a saddle. On the way in between the inhibitors, the potential found no hump that lay above both its own top of the reaction and a level 1.1 eV under the gas.", "doubts": ["Some of these results are doubtful; see the notes after them."], "values": [{"quantity": "energy of the saddle, from the layer and the gas apart", "eV": {"r²SCAN+rVV10": -0.23, "optB88-vdW": -0.42, "rev-vdW-DF2": -0.04}, "agreement": "The slab's 3 methods with dispersion agree on the sign, and span 0.38 eV, or 165% of r²SCAN+rVV10's value."}, {"quantity": "barrier, from the bound precursor to the saddle", "eV": {"r²SCAN+rVV10": 0.91, "optB88-vdW": 0.88, "rev-vdW-DF2": 0.89}, "agreement": "The slab's 3 methods with dispersion span 0.03 eV, or 3% of r²SCAN+rVV10's value."}, {"quantity": "reaction energy with all the products on the surface, from the layer and the gas apart", "eV": {"r²SCAN+rVV10": -1.59, "optB88-vdW": -1.85, "rev-vdW-DF2": -1.49}, "agreement": "The slab's 3 methods with dispersion agree on the sign, and span 0.36 eV, or 23% of r²SCAN+rVV10's value."}], "states": [{"state": "the reaction's top", "energy_eV": -0.23, "lengths_Å": {"Hf151–O111": 2.03, "Hf151–N163": 3.42, "N163–Cu107": 1.96}, "height_of_its_Hf_above_the_undisturbed_layer's_highest_heavy_atom_Å": 1.0, "bonded_neighbours_Å": {"Cu107": "N163 1.96, 9 Cu at 2.51 to 2.71", "O111": "C110 1.30, Hf151 2.03", "Hf151": "O111 2.03, N181 2.05, N172 2.06, C156 2.49, C152 2.50, C155 2.50, C154 2.53, C153 2.53", "N163": "C164 1.45, C162 1.45, Cu107 1.96"}, "bader_charges_e": {"Cu107": 0.22, "O111": -1.27, "Hf151": 2.42, "N163": -1.07}, "work_function_eV": 3.08, "dipole_e_Å": 1.56}, {"state": "the products on the surface", "energy_eV": -1.59, "lengths_Å": {"Hf151–O111": 2.16, "Hf151–N163": 5.73, "N163–Cu107": 2.03}, "height_of_its_Hf_above_the_undisturbed_layer's_highest_heavy_atom_Å": 1.7, "bonded_neighbours_Å": {"Cu107": "N163 2.03, 9 Cu at 2.50 to 2.64", "O111": "C110 1.27, Hf151 2.16", "Hf151": "N172 2.05, N181 2.08, O111 2.16, O115 2.17, C156 2.48, C155 2.49, C152 2.53, C154 2.54, C153 2.57", "N163": "C164 1.46, C162 1.46, Cu106 2.01, Cu107 2.03"}, "bader_charges_e": {"Cu107": 0.18, "O111": -1.26, "Hf151": 2.46, "N163": -1.09}, "work_function_eV": 3.91, "dipole_e_Å": 0.88}], "positions_Å": {"the reaction's top": "Cu107 5.04 6.25 12.41; C110 8.01 3.28 14.93; O111 7.08 4.14 15.21; Hf151 5.68 4.28 16.68; C152 3.53 3.86 15.49; C153 4.14 2.59 15.61; C154 4.19 2.27 16.98; C155 3.62 3.34 17.71; C156 3.20 4.32 16.78; H157 3.37 4.37 14.55; H158 4.48 1.98 14.79; H159 4.62 1.36 17.39; H160 3.52 3.40 18.79; H161 2.72 5.26 17.01; C162 5.91 7.66 14.74; N163 4.96 6.66 14.32; C164 3.66 7.06 14.83; H165 5.83 7.84 15.82; H166 6.94 7.34 14.53; H167 5.76 8.65 14.25; H168 3.70 7.17 15.93; H169 3.32 8.03 14.43; H170 2.88 6.33 14.59; C171 6.58 2.23 19.04; N172 6.82 3.23 18.04; C173 8.23 3.61 18.09; H174 5.52 2.03 19.17; H175 7.08 1.28 18.80; H176 6.97 2.55 20.02; H177 8.88 2.75 17.87; H178 8.47 4.39 17.36; H179 8.51 3.99 19.08; C180 7.05 6.72 17.67; N181 5.73 6.11 17.61; C182 4.85 6.76 18.55; H183 7.56 6.51 18.63; H184 7.70 6.37 16.85; H185 6.99 7.81 17.57; H186 5.25 6.70 19.58; H187 3.86 6.30 18.55; H188 4.73 7.83 18.32"}, "notes_on_the_results": {"doubts": ["Its saddle wasn't followed down to the reactants and the products.", "Its product is a neutral HfC₁₄H₂₄N₂O₂ with no bond to the face or the layer, which could desorb. That wasn't calculated, so its rate isn't that of anything's staying, and leaves out any escape before that product falls back."]}}], "not_searched": ["The clean face's reaction HfCp(NMe₂)₃ → Hf(NMe₂)₃* + C₅H₅* wasn't searched here."], "rates": {"celsius": [150, 250, 350], "gas_pressure_Pa": 10, "log10_collisions_with_a_site_per_second": [4.1, 4.1, 4.0], "the_whole_molecule": {"vibrations": "estimated", "entropy_of_adsorption_J_per_mol_K_at_250_C_and_1_bar": -215, "desorption": {"log10_prefactor_per_second_at_250_C": 19.1, "arrhenius_activation_energy_eV_at_250_C": {"r²SCAN+rVV10": 1.02, "rev-vdW-DF2": 0.82, "optB88-vdW": 1.19}, "log10_rate_constant_per_second": {"r²SCAN+rVV10": [6.9, 9.2, 10.8], "rev-vdW-DF2": [9.3, 11.2, 12.5], "optB88-vdW": [4.9, 7.6, 9.4], "spread": [4.4, 3.6, 3.1]}}, "log10_share_of_sites_taken_if_it_did_not_react": {"r²SCAN+rVV10": [-2.8, -5.2, -6.8], "rev-vdW-DF2": [-5.2, -7.1, -8.4], "optB88-vdW": [-0.8, -3.5, -5.4], "spread": [4.4, 3.6, 3.0]}}, "reactions": [{"equation": "HfCp(NMe₂)₃ → Hf(C₅H₅)(NMe₂)₂* + NMe₂*", "note": "By r²SCAN+rVV10 at 150 °C its product mostly falls back, so its rate rests on the assumed further step, and would be higher if that is quicker, as when its parts move apart on the metal or one of them desorbs.", "vibrations": "estimated", "over_its_transition_state_from_the_bound_molecule": {"log10_prefactor_per_second_at_250_C": 9.8, "log10_rate_constant_per_second": {"r²SCAN+rVV10": [-4.0, -1.4, 0.4], "rev-vdW-DF2": [-7.2, -4.0, -1.8], "optB88-vdW": [-7.3, -4.0, -1.8], "spread": [3.3, 2.6, 2.2]}}, "log10_rate_per_site_per_second_if_it_were_the_only_reaction": {"r²SCAN+rVV10": [-16.3, -16.7, -17.0], "rev-vdW-DF2": [-22.7, -21.9, -21.3], "optB88-vdW": [-18.5, -18.5, -18.5], "spread": [6.4, 5.2, 4.3]}}, {"equation": "[C₅H₇O₂]* + HfCp(NMe₂)₃ → NMe₂* + [C₅H₇O₂]Hf(C₅H₅)(NMe₂)₂*, where the inhibitor's group is in square brackets", "note": "By r²SCAN+rVV10 at 350 °C its product mostly falls back, so its rate rests on the assumed further step, and would be higher if that is quicker.", "vibrations": "estimated", "over_its_transition_state_from_the_bound_molecule": {"log10_prefactor_per_second_at_250_C": 11.4, "arrhenius_activation_energy_eV_at_250_C": {"r²SCAN+rVV10": 0.88, "rev-vdW-DF2": 0.86, "optB88-vdW": 0.85}, "log10_rate_constant_per_second": {"r²SCAN+rVV10": [0.9, 2.9, 4.3], "rev-vdW-DF2": [1.1, 3.1, 4.4], "optB88-vdW": [1.2, 3.2, 4.5], "spread": [0.3, 0.3, 0.2]}}, "log10_reverse_rate_constant_per_second": {"r²SCAN+rVV10": [-4.4, -1.1, 1.1], "rev-vdW-DF2": [-5.4, -2.0, 0.4], "optB88-vdW": [-5.1, -1.7, 0.6], "spread": [1.0, 0.9, 0.7]}, "log10_rate_of_first_reaching_its_product_per_site_per_second": {"r²SCAN+rVV10": [-1.9, -2.3, -2.5], "rev-vdW-DF2": [-4.1, -4.1, -4.0], "optB88-vdW": [0.4, -0.4, -0.9], "spread": [4.5, 3.7, 3.1]}, "log10_rate_per_site_per_second_if_it_were_the_only_reaction": {"r²SCAN+rVV10": [-1.9, -2.3, -3.6], "rev-vdW-DF2": [-4.1, -4.1, -4.6], "optB88-vdW": [0.4, -0.4, -1.6], "spread": [4.5, 3.7, 3.0]}}]}}, "run_times": ["annealing of the layer with the learned potential PET-MAD and D3(BJ), 2 runs (150 to 164 atoms): 570 to 746 s each on 16 vCPUs (AMD EPYC).", "search for the precursor's poses on the layer with the learned potential PET-MAD and D3(BJ), 2 runs (188 to 202 atoms): 1,042 to 1,157 s each on 16 vCPUs (Intel Xeon).", "search for the precursor's reaction in the layer with the learned potential PET-MAD and D3(BJ), 6 runs (188 to 202 atoms): 3,083 to 4,237 s each on 16 vCPUs (AMD EPYC, Intel Xeon).", "r²SCAN+rVV10 relaxation of a molecule in the DFT code, with the learned potential PET-MAD choosing the steps (38 atoms): 79 s on 16 vCPUs (AMD EPYC).", "r²SCAN+rVV10 single point of a molecule in the DFT code, with a search for lower electronic states (38 atoms): 49 s on 16 vCPUs (AMD EPYC).", "r²SCAN+rVV10 relaxation, with the learned potential PET-MAD choosing the steps, 21 runs (150 to 202 atoms): 105 to 4,914 s each on 16 vCPUs (AMD EPYC, Intel Xeon).", "anneals by molecular dynamics, and relaxations with a learned potential, and not DFT, 12 runs (188 to 202 atoms): 142 to 272 s each on one shared H100.", "r²SCAN+rVV10 single point, with a search for lower electronic states, 13 runs (150 to 202 atoms): 1,118 to 7,328 s each on 16 vCPUs (AMD EPYC, Intel Xeon).", "r²SCAN+rVV10 search for a saddle in the DFT code, with the learned potential PET-MAD choosing the steps, 10 runs (188 to 202 atoms): 675 to 4,553 s each on 16 vCPUs (AMD EPYC, Intel Xeon).", "a run of the DFT code that needed more memory, 21 runs (188 to 202 atoms): 886 to 4,786 s each on 16 vCPUs (AMD EPYC, Intel Xeon).", "r²SCAN+rVV10 single point, with a search for lower electronic states, 2 runs (188 to 202 atoms): 876 to 3,197 s each on 32 vCPUs (AMD EPYC, Intel Xeon).", "r²SCAN+rVV10 held relaxation, with the learned potential PET-MAD choosing the steps (202 atoms): 755 s on 16 vCPUs (AMD EPYC).", "rev-vdW-DF2 single point, with a search for lower electronic states, 5 runs (150 to 202 atoms): 520 to 4,165 s each on 16 vCPUs (AMD EPYC, Intel Xeon).", "optB88-vdW single point, with a search for lower electronic states, 6 runs (150 to 202 atoms): 506 to 4,306 s each on 16 vCPUs (AMD EPYC, Intel Xeon).", "rev-vdW-DF2 single point of a molecule in the DFT code, with a search for lower electronic states (38 atoms): 27 s on 16 vCPUs (AMD EPYC).", "optB88-vdW single point of a molecule in the DFT code, with a search for lower electronic states (38 atoms): 33 s on 16 vCPUs (AMD EPYC).", "rev-vdW-DF2 single point, with a search for lower electronic states, 10 runs (188 to 202 atoms): 389 to 1,749 s each on 32 vCPUs (AMD EPYC, Intel Xeon).", "optB88-vdW single point, with a search for lower electronic states, 9 runs (188 to 202 atoms): 416 to 1,467 s each on 32 vCPUs (AMD EPYC, Intel Xeon)."]}